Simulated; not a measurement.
{"step": "SiBrN(CH3)2* → SiN(CH3)2* + Br*", "face": "Mo₃Si(110)", "about": "Part of a network of reactions for the thermal atomic layer deposition of Mo3Si on itself. The slab was cut from the crystal at rev-vdW-DF2's lattice (a = 4.891 Å), and is 6.7 Å thick, with its lowest 44% of atoms held and Si outermost. In rev-vdW-DF2 it had the lowest surface energy of 15 endings of 5 low-index faces that aren't polar, each in its smallest cell, at chemical potentials midway between those of the film's equilibria with its two neighbouring solids. In rev-vdW-DF2's tests of this slab with Cl, CO and an adatom, a finer k-mesh than the energies' moved an energy of adsorption by up to 0.008 eV (0.5%), a wider cell (where the site was the same) by 0.005 eV (0.3%), and more held layers by 0.05 eV (3.1%), where the percentages are of those energies' mean size.", "method": "Plane-wave PAW DFT in our DFT code. rev-vdW-DF2 made the structures and vibrations, from starts that learned potentials proposed, and r²SCAN+rVV10, optB88-vdW and RPBE are single points on those structures. optB88-vdW is close kin to rev-vdW-DF2, so their agreement shows little, and RPBE has no dispersion, so it binds large fragments too weakly. A star marks what is adsorbed. Each fragment is alone in its cell on a clean face, where a film that grows is crowded and rough. Energies are electronic, with no zero-point energy unless they say so. The slab is Mo48Si24, with its lowest 32 atoms held, in a cell of 1.35 nm² by 25 Å, with a dipole correction. Its k-mesh is 2×2 shifted for structures and 3×3 shifted for energies, which are extrapolated from a Gaussian smearing of 0.2 eV. Each energy had a search for lower electronic states. rev-vdW-DF2's also tested for a magnet, and the other methods have spin only where it found one. Wavenumbers are with the slab held still, so by the reduced mass the stretch of a bond to one of its atoms is too low, by up to about half where that atom is much the lighter. Reactants and products are each at their lowest found, and apart, from runs that aren't among those timed here. Atoms count as bonded within 1.22 times the sum of their covalent radii plus 0.1 Å, and hollows of different stacking aren't told apart.", "search": "The learned potential PET-MAD began 18 scans and 40 guesses with the bonds half made, and refined the lowest, which it also tried at 24 other places. Another learned potential climbed from 32 copies of the lowest tops. DFT tried 4 of the lowest paths, and a lower one may exist. Moves between sites and conformers are taken to be faster than the step. One calculator jumped between all these structures, which is the likely cause of any warning on its trajectory's energy.", "known_errors": ["Against 15 barriers of small molecules on Ru, Rh, Ir and NiAl, derived from measurements (three are those of functionals that match molecular beams, one of them RPBE), the mean absolute error was 0.41 eV (46% of the mean size) in rev-vdW-DF2, 0.50 (55%) in r²SCAN+rVV10, 0.35 (39%) in optB88-vdW and 0.16 (18%) in RPBE. On average rev-vdW-DF2 put the 7 from the gas 0.56 eV (77%) too low, the 5 splittings on the surface 0.29 eV (31%) too low and the 3 recombinations 0.28 eV (22%) too high. In rev-vdW-DF2, 29 differences between them of over 0.2 eV (0.87 on average) were 58% off, and 86% had the right sign. So rev-vdW-DF2 missed our pass mark (0.2 eV and 25%, with differences under 50% off and 85% right in sign). RPBE met it. Trends between faces are barely tested. No measured case had a halogen, a precursor or a large ligand, or was on Mo or a silicide.", "A random 162 steps were searched again on PET-MAD alone, about three times as hard and from another seed. In rev-vdW-DF2 its top was over 0.1 eV lower (about 14% of a typical barrier) in 24, and that much higher in 11. Only 10 of the lower ones were converged saddles that lead to the products, and those were at most 0.5 eV lower.", "As a test of the program alone, VASP made r²SCAN+rVV10 single points on the same structures for 1099 steps of smaller fragments without spin. Its barriers differed from our DFT code's by a mean 0.004 eV (0.6% of their mean size), and by at most 0.03."], "outcome": "The top is a saddle that was converged on DFT's forces, with a negative curvature along its mode. DFT relaxations from its two sides gave the structures before and after it. Those could stop at 0.05 eV/Å, so either may be a shelf and no true minimum.", "top_above_the_reactants_eV": {"rev-vdW-DF2": 0.43, "r²SCAN+rVV10": 0.53, "optB88-vdW": 0.42, "RPBE": 0.23, "range": "0.30 eV, 75% of their mean size (0.11 eV without RPBE)"}, "reaction_energy_eV": {"rev-vdW-DF2": 0.14, "r²SCAN+rVV10": 0.21, "optB88-vdW": 0.24, "RPBE": 0.24, "range": "0.10 eV, 48% of their mean size (0.10 eV without RPBE)", "signs": "agree"}, "rates": {"about": "By transition-state theory, at kT/h over the highest in free energy of the top and the two sides, with no tunnelling, diffusion or count of equivalent paths. Where two fragments meet, a constant is per site, and is to be multiplied by both coverages. The adsorbate's atoms vibrate harmonically on a rigid slab, with imaginary modes and those under 50 cm⁻¹ raised to that, which understates the entropy of what is loosely bound.", "°C": [200, 300, 400], "forward": {"rev-vdW-DF2_zero_point_change_to_the_top_eV": -0.04, "rev-vdW-DF2_prefactor_over_the_top_at_300_°C_per_s": "1.6e+14", "log10_rate_constant_per_s": {"rev-vdW-DF2": [9.9, 10.8, 11.3], "r²SCAN+rVV10": [9.0, 9.9, 10.6], "optB88-vdW": [10.1, 10.9, 11.4], "RPBE": [11.1, 11.6, 12.0], "range": [2.1, 1.7, 1.4], "range_without_RPBE": [1.1, 1.0, 0.8]}}, "backward": {"rev-vdW-DF2_zero_point_change_to_the_top_eV": -0.01, "rev-vdW-DF2_prefactor_over_the_top_at_300_°C_per_s": "6.9e+13", "log10_rate_constant_per_s": {"rev-vdW-DF2": [10.7, 11.3, 11.7], "r²SCAN+rVV10": [10.5, 11.1, 11.5], "optB88-vdW": [12.0, 12.4, 12.6], "RPBE": [13.0, 13.1, 13.1], "range": [2.5, 2.0, 1.6], "range_without_RPBE": [1.5, 1.3, 1.1]}}}, "in_rev-vdW-DF2": {"apart": {"SiBrN(CH3)2*": "N to 1 Mo; Si to 2 Mo and 1 Si", "Br*": "Br to 1 Mo and 1 Si", "SiN(CH3)2*": "N to 1 Si; Si to 3 Mo and 2 Si"}, "along_the_path": {"before": {"eV_against_the_top_on_the_structures_mesh": -0.12, "parting_Si10–Br11_Å": 2.49, "bonded": "Si to 1 Mo and 1 Si; Br to 1 Mo"}, "top": {"eV_against_the_top_on_the_structures_mesh": 0.0, "parting_Si10–Br11_Å": 3.1, "bonded": "Si to 2 Mo and 1 Si; Br to 1 Mo"}, "after": {"eV_against_the_top_on_the_structures_mesh": -0.27, "parting_Si10–Br11_Å": 4.03, "bonded": "Si to 2 Mo and 2 Si; Br to 1 Mo"}}, "at_the_top": {"bonds_to_the_slab_Å": {"Si10–Si(s)": [2.35], "Si10–Mo(s)": [2.4, 3.02], "Br11–Mo(s)": [2.67]}, "own_bonds_Å": {"C1–N5": 1.46, "N5–C6": 1.46, "N5–Si10": 1.7}, "bader_charge_e": -0.35, "bader_charges_e": {"C1": 0.35, "N5": -1.46, "C6": 0.34, "Si10": 0.87, "Br11": -0.54}, "work_function_eV": {"clean": 4.7, "with_it": 4.35}, "d_band_centre_of_the_bonded_atoms_when_clean_eV": -0.28, "largest_move_of_a_slab_atom_Å": 0.16, "wavenumbers_cm-1": "97i 28 49 51 58 66 138 159 185 192 199 278 334 390 699 985 1048 1073 1121 1155 1276 1396 1420 1421 1431 1442 1465 2899 2902 2947 2954 3008 3020", "structure_Å": "C1 0.00 0.00 3.69; H2 -0.89 0.56 4.04; H3 -0.33 -0.77 2.98; H4 0.47 -0.50 4.55; N5 0.94 0.91 3.05; C6 1.42 1.99 3.91; H7 2.12 2.63 3.36; H8 1.93 1.59 4.80; H9 0.57 2.61 4.24; Si10 1.61 0.64 1.51; Br11 3.23 -1.92 2.20; Mo(s) -0.50 1.02 -0.62; Mo(s) 2.71 1.29 -0.53; Si(s) 1.00 -1.04 -0.02; Mo(s) 3.45 -1.86 -0.46"}}, "run_times": ["a search for a fragment's poses with the learned potential PET-MAD (83 atoms): 593 s on 16 vCPUs (Intel Xeon).", "a search for a step's saddles with the learned potential PET-MAD (83 atoms): 768 s on 16 vCPUs (AMD EPYC).", "rev-vdW-DF2 search for a saddle and its ends in our DFT code, with the learned potential PET-MAD choosing the steps, 2 runs (83 atoms): 453 to 2,000 s each on 16 vCPUs (Intel Xeon).", "rev-vdW-DF2 relaxation of a slab in our DFT code (72 atoms): 31 s on 16 vCPUs (AMD EPYC).", "rev-vdW-DF2 single point on a slab in our DFT code, with a search for lower electronic states, 3 runs (72 to 83 atoms): 15 to 355 s each on 16 vCPUs (AMD EPYC).", "r²SCAN+rVV10 single point on a slab in our DFT code, with a search for lower electronic states, 2 runs (72 to 83 atoms): 108 to 159 s each on 16 vCPUs (AMD EPYC).", "optB88-vdW single point on a slab in our DFT code, with a search for lower electronic states, 2 runs (72 to 83 atoms): 43 to 56 s each on 16 vCPUs (AMD EPYC).", "RPBE single point on a slab in our DFT code, with a search for lower electronic states, 2 runs (72 to 83 atoms): 35 to 40 s each on 16 vCPUs (AMD EPYC).", "searches for saddles and their ends with a learned potential, and not DFT (83 atoms): 16 s on one shared H100.", "rev-vdW-DF2 force constants of an adsorbate by finite differences in our DFT code, 2 runs (83 atoms): 511 to 1,367 s each on 16 vCPUs (AMD EPYC, Intel Xeon)."]}